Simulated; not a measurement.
{"formula": "TiRh2", "space_group": "Cmmm", "property": "orbital make-up of the electronic states", "method": {"name": "r²SCAN, with Löwdin's projections of the states", "program": "our DFT code", "known_error": "In our tests on 61 crystals, our DFT code and VASP agreed within 0.05 eV on a centre and 1 point on a share nine times in ten, but another choice of orbitals often changes a share by 10 to 60% of itself, and typically moves a centre by 0.1 eV, or by 0.3 for an early metal's d and 0.7 for a metal's p."}, "notes": ["Our DFT code projects the states on free atoms' orbitals, made orthogonal by Löwdin's method, and our own script averages over energy, so counts and shares are approximate.", "A shell's centre is the mean energy of the middle 80% of its filled states, over all its element's atoms, and its marks are the means around their 10% and 90% points. Its count includes its share of the bonds, so a formally empty shell has one too.", "Energies are from the Fermi level, and states are counted down to −12 eV, or −17 for Ti 3d. A shell may have gaps between its marks, so its centre is a mean and needn't be a level. Weight in a distant band can pull a mark far out, and the centre too.", "Densities of states are of both spins, and are converged to about 5%, except beside narrow peaks and in dips. Those at the Fermi level are averaged over about 0.1 eV, so beside a steep edge they take in its tail.", "The rest of the states lies in shells that aren't named, such as most elements' outer s, or in no orbital, as between the atoms. Most metals' empty p shells aren't projected on, so their neighbours' counts and shares take in part of that weight."], "caution": "The crystal's structure or ground state is in some doubt; see the notes after the results.", "values": {"filled_shells": {"Ti 3d": {"electrons_per_atom": 2.7, "centre_eV": -2.35, "lower_mark_eV": -4.7, "upper_mark_eV": -0.5}, "Rh 4d": {"electrons_per_atom": 8.3, "centre_eV": -2.83, "lower_mark_eV": -4.8, "upper_mark_eV": -0.8}}, "states_at_the_fermi_level_per_eV_per_atom": 0.67, "mean_states_per_eV_per_atom_in_ranges_from_the_fermi_level": {"−1.5 to 0 eV": 1.14, "−0.3 to 0 eV": 0.78, "0 to 0.3 eV": 0.52, "0 to 1.5 eV": 0.71}, "shares_at_the_fermi_level_percent": {"Rh 4d": 57, "Ti 3d": 27, "the rest": 16}, "states_at_the_fermi_level_per_eV_per_atom_of_its_element": {"Ti 3d": 0.55, "Rh 4d": 0.57}}, "structure": {"cell": {"a": 3.852, "b": 11.913, "c": 3.722}, "sites": [["Ti", "4i", 0, 0.3472, 0], ["Rh", "2a", 0, 0, 0], ["Rh", "2c", 0.5, 0, 0.5], ["Rh", "4j", 0, 0.167, 0.5]], "relaxed_in": "r²SCAN", "starting_structure": "a calculated one from the Alexandria database"}, "ground_state": {"method": "r²SCAN", "program": "our DFT code", "energy_above_hull_meV_per_atom": 28, "magnetic_order": "none"}, "notes_on_the_results": {"notes": ["Within 1.5 eV of the Fermi level the density of states, per eV and atom and averaged over about 0.1 eV, is highest (1.48) at −1.45 eV. Within 1.5 eV of the Fermi level it is lowest (0.38) at +0.35 eV.", "The remaining notes are on the crystal's structure and ground state.", "The crystal lies 28 meV per atom above another structure of this formula, one from OQMD in space group Pnma."]}, "run_times": {"this_property": ["Our DFT code, r²SCAN single point with density of states (6 atoms, 10×10×10 k-mesh, 18×18×18 k-mesh for the density of states): 67 s on 16 vCPUs (Intel Xeon)."]}}